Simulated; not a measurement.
{"formula": "Co4NiRh2Pt2", "space_group": "C2/m", "property": "electric field gradients and quadrupole couplings", "method": {"name": "r²SCAN", "program": "our DFT code", "known_error": "These runs use our DFT code's usual PAW data, as the ground state did."}, "notes": ["The gradients are for atoms at rest. Vzz is the tensor's principal value of largest size. A coupling is the size of eQVzz/h, for the isotope's tabulated quadrupole moment Q (Stone, IAEA, INDC(NDS)-0833, 2021). A site's number counts its element's sites in the structure's order.", "Spin–orbit coupling is left out, which can move the gradients at and beside Pt. In our tests it moved some heavy elements' by next to nothing, and Bi's in Bi₂Se₃ by over half.", "We haven't compared a gradient at Pt with measurement, so the known error doesn't cover it.", "The gradients are those of the magnetic state, whose order, uneven filling of the orbitals or slight distortion can give a site a gradient or an asymmetry that the structure's symmetry forbids. Where it makes a site's atoms differ, the largest is given. An NQR line leaves out the hyperfine field of that order, which would split it.", "The remaining notes are on the crystal's structure and ground state.", "r²SCAN puts the magnetic metals Cr, Fe and Co too low in energy beside many of their compounds, so one that has been made can seem unstable, most of all where that element is among its competing phases.", "The magnetic orders were compared without spin–orbit coupling, which is strong on Rh, and can change which is lowest.", "r²SCAN can give a metal moments that are too large, or that the real one lacks, and can choose the wrong order."], "caution": "Some of these results are doubtful; see the notes after them.", "structure": {"cell": {"a": 11.194, "b": 3.663, "c": 5.902, "beta": 108.39}, "sites": [["Co", "4i", 0.2234, 0, 0.3452], ["Co", "4i", 0.4416, 0, 0.6619], ["Ni", "2a", 0, 0, 0], ["Rh", "4i", 0.1114, 0, 0.654], ["Pt", "4i", 0.3404, 0, 0.9923]], "relaxed_in": "r²SCAN", "starting_structure": "a calculated one from the Alexandria database"}, "values": {"sites": {"Co1": {"Vzz_1e21_V_per_m2": 1.52, "asymmetry": 0.01, "isotope": "59Co", "quadrupole_coupling_size_MHz": 15.4, "highest_NQR_line_MHz": 3.3}, "Co2": {"Vzz_1e21_V_per_m2": -1.37, "asymmetry": 0.12, "isotope": "59Co", "quadrupole_coupling_size_MHz": 13.9, "highest_NQR_line_MHz": 2.97}, "Ni": {"Vzz_1e21_V_per_m2": 1.46, "asymmetry": 0.38, "isotope": "61Ni", "quadrupole_coupling_size_MHz": 5.74, "highest_NQR_line_MHz": 2.94}, "Rh": {"Vzz_1e21_V_per_m2": -1.44, "asymmetry": 0.45}, "Pt": {"Vzz_1e21_V_per_m2": -1.46, "asymmetry": 0.95, "Vzz_axis": "along its bonds to Co and Rh"}}}, "ground_state": {"method": "r²SCAN", "program": "our DFT code", "energy_above_hull_meV_per_atom": 47, "magnetic_order": "ferromagnetic"}, "notes_on_the_results": {"notes": ["At Pt, a coarser mesh of k-points changes the gradient by 11%.", "By Löwdin's projections in our DFT code, Pt's d orbitals hold 9.04 electrons, and dxy + dx²−y² − (dxz + dyz)/2 − dz² is +0.01, with z along the axis of Vzz. These counts move charge from anions to cations, so they compare only between sites with like neighbours, and to about 0.03 electron. A positive imbalance makes Vzz more positive, but uneven p orbitals, which aren't counted, often outweigh it.", "The gradient at Pt is what is left of large parts that cancel.", "The gradient at Ni is less sure than the known error says. In our repeats of gradients over 0.3 × 10²¹ V/m² that passed our other checks, our DFT code's and VASP's sizes differed by over a quarter at 17 of 48 sites of Ni, against 4% of the sites of most other elements.", "At Co1, Co2, Ni and Rh, a coarser mesh of k-points may change the gradient by up to a quarter, or by 0.04 × 10²¹ V/m² where it is small.", "Where the asymmetry is near 1, Vzz's sign and axis say little."]}, "run_times": {"this_property": ["Our DFT code, r²SCAN single point with electric field gradients (9 atoms, 3,600 k-points, spin-polarised): 5.5 min on 16 vCPUs (Intel Xeon).", "Our DFT code, r²SCAN single point with electric field gradients on a coarser k-mesh as a check (9 atoms, 1,620 k-points, spin-polarised): 82 s on 16 vCPUs (Intel Xeon).", "Our DFT code, r²SCAN single point (9 atoms, 784 k-points, spin-polarised): 91 s on 16 vCPUs (AMD EPYC).", "Together these used 2.2 vCPU-hours."]}}